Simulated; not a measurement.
{"film": "amorphous In–Ga–Zn oxide (In:Ga:Zn = 5:1:3)", "defect": "an oxygen vacancy", "method": "Plane-wave PAW DFT in VASP 6.6.1, with the potentials In_d, Ga_d_GW, Zn, O and H, at 450 eV, in a periodic amorphous cell of about 72 metal atoms, made self-consistent at the one k-point (¼, ¼, ¼). Each run begins with a rough one in PBEsol, which in a charged cell gives a BRMIX warning, as it starts from neutral atoms. Every run is a single point at a structure that r²SCAN relaxed in our DFT code, in a cell that a learned potential had quenched. A defect's structure is a minimum from a search about one site. It needn't be the lowest there, nor its charge the stable one. The cell has one defect for about 100 O, and a uniform background cancels any charge. Its O are matched to the perfect film's by the least movement, which also names any vacant site, and a distance from the defect is from the nearest of that site and its H. r²SCAN and LAK are meta-GGAs, and HSE06 is a screened hybrid. A quadrupole coupling, as NMR sees it, is C_Q = eQV_zz/h, where V_zz is the largest principal value in size of the electric field gradient at the nucleus, with the atoms at rest and no spin. η is that tensor's asymmetry, from 0 to 1, and near 1 the sign of C_Q means little. Q is 2.85783 for ²H, −25.58 for ¹⁷O, 772 for ¹¹⁵In, 107 for ⁷¹Ga and 122 for ⁶⁷Zn, in mb (Pyykkö, Mol. Phys. 116, 1328, 2018), the last good to 8%. The cores are frozen, so their polarisation is left out. The atoms described are any H, any hydroxyl's O, the nearest metal to any H on metal and, where electrons are trapped, the nearby metal or pair of metals whose spheres gain most s electrons in r²SCAN. Beside an H, those must also match the metals that hold the electrons in our DFT code. If that leaves no O or no metal, the most changed one is added, which is that within 4 Å whose 1s level the defect moves most, up or down. In, Ga and Zn count as bonded to O within 2.65, 2.35 and 2.5 Å, and to H within 2.45, 2.2 and 2.25, and H to O within 1.3.", "film's_making": "The film is modelled by 6 cubic, periodic and stoichiometric cells of 168 atoms, with no surface and no hydrogen of their own. A learned potential cooled each from a melt, at 10 K/ps from 1,900 to 700 K, at no pressure. 2 more of this film's cells were dropped for beginning to crystallise. r²SCAN relaxed the cells to zero pressure, though a cube keeps a shear stress of about 1 GPa, and aged them: it put a vacancy (neutral, and +2) or a proton at each O, or a hydride beside each metal atom, relaxed, undid that and relaxed again, and kept any form that was over 0.04 eV lower with no O–O or metal–metal bond. A wider search can still find lower ones. A sputtered or ALD film isn't made so, and its structure may differ.", "known_errors": "Against PySCF's r²SCAN with all electrons in 11 small molecules, the gradients at In, Ga and Zn were on average 10 to 12% too small with the usual potentials, and 2 to 4% with semicore ones, which free the next s and p shells. With either they were about 4% too small at O, and 3% too large at H. In four cells of amorphous InGaZnO₄, semicore potentials raised In's by 10%, Ga's by 9% and Zn's by 4%. No value here is corrected for that. In five defects' cells with the usual potentials, a cutoff of 600 eV or four k-points moved an element's in r²SCAN by under 1% on average. No larger cell was tried, and no second code has repeated a film.", "lab_check": "Against seven measured couplings of Zn, Ga and O in crystalline oxides and hydroxides, r²SCAN's median miss was 20%, which misses our bar of 15%, LAK's 20% and HSE06's 18%. r²SCAN's were 20 to 26% too small at three Ga, 43% at the one Zn, and up to 17% too large at three O. With semicore potentials, which we tried afterwards, its median miss was 18%. We found none at In or H, or in a film.", "series": "Quadrupole couplings: oxygen vacancies in amorphous In–Ga–Zn oxide (In:Ga:Zn = 5:1:3)", "cell": {"name": "cell 6, site 143", "atoms_with_no_defect": "In40 Ga8 Zn24 O96", "side_Å": 12.89, "film's_density_g/cm³": 6.31}, "charge": "+2", "metals_about_the_vacant_site_in_the_perfect_film": "In2Zn2", "atoms_within_4_Å_of_the_defect_or_described_below,_by_their_numbers_in_this_cell,_xyz_in_Å": "the vacant site: 0.00 0.00 0.00; O 101: -1.86 -1.15 0.08; In 13: -1.79 0.81 -1.19; In 39: 1.41 0.81 1.85; O 74: 2.21 1.18 0.00; Zn 55: -0.32 -2.41 0.64; O 90: 0.93 -1.43 1.88; O 96: 0.80 0.67 -2.42; O 154: -0.73 2.57 -0.56; Zn 64: 2.27 -0.20 -1.52; Zn 69: 1.06 2.29 -1.30; O 141: -0.16 -2.82 -1.24; O 162: -0.01 0.54 3.35; O 144: -2.43 -0.67 -2.58; Ga 40: -3.48 -0.62 0.79; O 99: -3.56 1.08 -0.07; O 164: 0.94 2.95 2.07; In 2: -2.18 -2.76 -1.74", "about_this_form": ["The perfect film here is a lower form of the cell, to which the search for this defect led.", "The film doesn't go back once this defect is undone, so its changes include a lasting rearrangement."], "nuclei": [{"nucleus": "¹⁷O of atom 74", "is": "the most changed O within 4 Å", "neighbours_(and_how_many_O_each_metal_has)": "In at 2.05 Å (5 O), Zn at 2.05 Å (4 O), Zn at 2.06 Å (4 O), In at 2.16 Å (5 O)", "from_the_defect_Å": 2.5, "in_the_perfect_film": "Zn at 1.92 Å (4 O), In at 2.03 Å (5 O), In at 2.07 Å (6 O)", "moved_from_there_Å": 0.6, "in_the_perfect_film_in_r²SCAN": {"C_Q_MHz": 5.17, "η": 0.28}, "C_Q_MHz": {"r²SCAN": 2.31, "LAK": 2.15, "HSE06": 2.48}, "η": {"r²SCAN": 0.47, "LAK": 0.5, "HSE06": 0.5}}, {"nucleus": "⁶⁷Zn of atom 64", "is": "the most changed metal within 4 Å", "neighbours": "O at 1.87, 1.94, 2.05 and 2.14 Å; nearest metal Zn at 2.78 Å", "from_the_defect_Å": 2.74, "in_the_perfect_film": "O at 1.92, 2.01, 2.03 and 2.07 Å; nearest metal Zn at 2.93 Å", "moved_from_there_Å": 1.32, "in_the_perfect_film_in_r²SCAN": {"C_Q_MHz": 30.0, "η": 0.57}, "C_Q_MHz": {"r²SCAN": -31.6, "LAK": -31.8, "HSE06": -33.3}, "η": {"r²SCAN": 0.92, "LAK": 0.94, "HSE06": 0.87}}], "other_atoms_within_4_Å": {"columns": "the atom (and its neighbours), its distance from the defect in Å, C_Q in MHz in the perfect film in r²SCAN, the same here in r²SCAN, LAK and HSE06, and η here in r²SCAN", "rows": ["O 101 (In2GaZn, was InGaZn) 2.19 4.87 3.30 3.16 3.40 0.36", "In 13 (5 O) 2.30 165 189 185 202 0.92", "In 39 (5 O, was 6 O) 2.46 293 -262 -259 -277 0.19", "Zn 55 (4 O, was 5 O) 2.51 -17.6 20.0 20.3 20.2 0.83", "O 90 (In2GaZn) 2.54 1.53 1.15 1.13 1.17 0.67", "O 96 (GaZn2) 2.64 -3.08 -2.70 -2.48 -2.86 0.78", "O 154 (In2Zn2) 2.73 -2.16 -3.51 -3.36 -3.67 0.23", "Zn 69 (4 O) 2.84 18.1 18.0 18.3 18.4 0.61", "O 141 (In2Zn, was In2Zn2) 3.09 1.74 4.20 3.83 4.47 0.68", "O 162 (In2Ga) 3.39 3.34 4.10 3.74 4.31 0.63", "O 144 (In3Zn) 3.61 2.92 2.72 2.41 2.95 0.64", "Ga 40 (4 O) 3.62 19.1 20.3 20.5 21.3 0.93", "O 99 (In2GaZn) 3.72 2.20 -1.06 0.97 -1.19 0.95", "O 164 (In2Zn2) 3.73 -2.33 -1.66 -1.60 -1.69 0.18", "In 2 (6 O) 3.92 -92 -251 -250 -268 0.43"]}, "run_times": ["r²SCAN ground state, with core levels and field gradients, in VASP, 2 runs (167 to 168 atoms): 637 to 761 s each on 16 vCPUs (AMD EPYC).", "LAK ground state, with core levels and field gradients, in VASP (167 atoms): 720 s on 16 vCPUs (Intel Xeon).", "HSE06 ground state, with core levels and field gradients, in VASP (167 atoms): 2,070 s on 16 vCPUs (AMD EPYC)."]}